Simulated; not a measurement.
{"formula": "Ce3Nd5N8", "space_group": "R-3m", "property": "band gap", "method": {"name": "HSE06, without phonons or spin–orbit coupling", "program": "our DFT code", "known_error": "In our tests HSE06 left no gap in two magnets that are measured to have one of about 1 eV or more."}, "notes": ["The calculation keeps the crystal's symmetry, so it could miss a gap that needs orbitals or charges to order, or atoms to pair.", "The remaining notes are on the crystal's structure and ground state.", "Nd is calculated as trivalent, with its 4f electrons held in the core, so their moment and levels are left out. Its PAW file is pslibrary's, regenerated with an added f projector that was set by agreement with VASP.", "r²SCAN leaves the 4f electron of trivalent Ce at the Fermi level, which can make an insulator a metal. A partly filled 4f shell has several states in r²SCAN, and a calculation can end in one that is up to 0.1 eV per atom above the lowest.", "r²SCAN can give a metal moments that are too large, or that the real one lacks, and can choose the wrong order."], "caution": "Some of these results are doubtful; see the notes after them.", "values": {"band_gap_eV": 0.0, "sizes_of_the_largest_moments_within_atomic_spheres_μB": {"Ce": 0.85}}, "structure": {"cell": {"a": 7.237, "c": 17.736}, "sites": [["Ce", "9d", 0.5, 0, 0.5], ["Nd", "3a", 0, 0, 0], ["Nd", "3b", 0, 0, 0.5], ["Nd", "9e", 0.5, 0, 0], ["N", "6c", 0, 0, 0.2468], ["N", "18h", 0.1639, 0.8361, 0.086]], "relaxed_in": "r²SCAN", "starting_structure": "a calculated one from the Alexandria database"}, "ground_state": {"method": "r²SCAN", "program": "our DFT code", "energy_above_hull_meV_per_atom": 2, "band_gap_eV": 0.0, "magnetic_order_without_the_4f_moments_of_Nd": "antiferromagnetic", "kind_of_order_is_decided_in_this_method": false}, "notes_on_the_results": {"notes": ["HSE06's state is the lower of two that were found with the d or f orbitals filled differently, by 44 meV per atom.", "HSE06's run for the gap ends with other moments than the ground state's: the net moment per formula unit goes from 0.00 to 0.47 μB.", "The remaining notes are on the crystal's structure and ground state.", "The magnetic order is undecided, since the lowest states are too close to rank with confidence."]}, "run_times": {"this_property": ["Our DFT code, HSE06 single point with band energies, 2 runs (32 atoms, 32 k-points, bands at 3 k-points, spin-polarised): 10 to 47 min each on 32 vCPUs (Intel Xeon).", "Our DFT code, PBEsol+U single point, 2 runs (32 atoms, 4 k-points, spin-polarised): 4.0 to 16 min each on 4 vCPUs (Intel Xeon).", "Our DFT code, PBEsol+U search for the lowest filling of the orbitals (32 atoms, 4 k-points, spin-polarised, light settings): 12 min on 16 vCPUs (Intel Xeon).", "Together these used 35 vCPU-hours."]}}